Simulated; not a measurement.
{"title": "On GaN(0001), with three Cl for every four top Ga atoms, one Ga atom takes 2 NMe₂ in exchange for the surface's halide", "sort": "ligand exchange", "process": "A model of a step in thermal atomic layer etching. Materials and reagents are varied systematically, so this pair needn't be a known or workable etch.", "surface": "GaN(0001), with three Cl for every four top Ga atoms. The reacting atom is one of the top Ga atoms, chosen for its bonds to Cl. It starts with 3 N and 2 Cl as neighbours, of which no Cl is terminal.", "notation": "Each energy is that of its equation's right side less the left, so it's negative where energy is released. What isn't in square brackets is a gas. NMe₂ is dimethylamide.", "series": [{"series": "On chlorides, heavier halides and chlorinated surfaces, a metal atom takes 2 NMe₂ in exchange for the surface's halide", "what_changes": "the surface", "here": "GaN(0001), with three Cl for every four top Ga atoms"}, {"series": "On GaN(0001), with three Cl for every four top Ga atoms, one Ga atom takes 2 of an anionic ligand in exchange for the surface's halide", "what_changes": "the ligand", "here": "NMe₂"}, {"series": "On GaN(0001), with three Cl for every four top Ga atoms, one Ga atom takes one NMe₂ after another", "what_changes": "their number", "here": 2}], "method": {"slab": "The slab was cut from the bulk crystal, with 4 bilayers, and H on three in four of the back's N atoms, which fills its bands. The lowest 2 bilayers and those H are held. For this record DFT relaxed all but the 57 held atoms of the slab's 114 (Ga₄₈N₄₈H₉Cl₉), in a periodic cell of 11.01 by 11.01 Å at 120° (1.05 nm²) that is 32.5 Å high.", "dft": "Plane-wave PAW DFT in our DFT code, with a cutoff of 570 eV (around which the plane waves fade out), a 2×2 mesh of k-points shifted from Γ by 0.5 and 0.5 of a step, Gaussian smearing of 0.02 eV and a dipole correction. Each gas is one molecule in a box, at the same cutoff. Structures were converged on r²SCAN+rVV10's own forces, to 0.03 eV/Å unless a doubt says otherwise, by our optimiser, in which a learned potential only chooses the next point. Each energy is then a single point with a search for lower electronic states, magnetic ones included. The values in HSE06-D3(BJ), rev-vdW-DF2, RPBE and ωB97M-V are such single points on r²SCAN+rVV10's structures, and not those methods' own minima or saddles. RPBE has no dispersion term, so can put a state that dispersion binds, as it does a large adsorbed molecule, far too high.", "search": "Each changed surface was searched with the potential PET-MAD-S 1.6, learned from r²SCAN without spin, with D3(BJ) added, in 144 to 576 relaxations from random starts, short hot dynamics, ligands placed anew and hops of anions. Only forms in which every ligand is whole and bonded to the reacting atom, and no other metal atom has moved by over 1.6 Å, were counted. Those counts include a deeper search, from new starts and with more moves of anions, for the surface with 2 NMe₂ on its Ga atom and 2 Cl fewer. Molecules' shapes and spins were searched with the learned potential OrbMol-v2. DFT relaxed the lowest one or few of each, and its own lowest is given. A lower form may exist."}, "known_errors": ["This sort missed our check against the temperatures at which chlorosilanes and TiCl₄ begin to etch fluoride powders, which tests only an order. Over 17 cases, the energy of an atom's whole removal from one flat face in r²SCAN+rVV10 put 28 of 38 like pairs (74%) in the measured order, where the mark was 75% and chance gives 50%. Those cases rest on seven slabs, and no other ligand or sort of surface was tested.", "A search with twice the effort and another seed led DFT to a form of one of the changed surfaces over 0.1 eV lower in 11 of 46 repeated cases (by up to 1.33 eV). Those repeats were made without any deeper search. On halides, slabs with 1.5 to 2.1 times the atoms changed 12 cases' energies by 0.076 eV on average (2.1% of their mean size), and by at most 0.22. VASP, on the same structures and where it found the same total moments, changed 26 cases' energies by 0.035 eV on average (1.3% of their mean size), and by at most 0.18. A finer k-mesh changed 24 cases' energies by 0.007 eV on average (0.2% of their mean size), and by at most 0.08.", "With two or more ligands on the atom, one search alone can miss a far lower form. ", "Molecules and crystals passed our check of the changes between like cases, against measured or tabulated enthalpies, which include the vibrations that these energies lack. r²SCAN+rVV10's mean errors, with their shares of the enthalpies' mean size, were 0.17 eV (5%) for 19 sublimations of halides, 0.10 eV (9%) for 13 gaseous dimers and adducts, 0.31 eV (33%) for 9 gas reactions that each exchange two to four F for Cl (half of it from InF₃ alone) and 0.33 eV (35%) for 4 reactions that form gaseous acetylacetonates. In the first two groups its values mostly lie above the enthalpies. On r²SCAN+rVV10's structures the four shares were 4, 8, 50 and 52% in HSE06-D3(BJ); 11, 10, 39 and 46% in rev-vdW-DF2; 43, 42, 41 and 53% in RPBE; 4, 5, 35 and 24% in ωB97M-V.", "Energies are electronic ones, extrapolated to no smearing, with no zero-point, thermal or entropy terms and no spin–orbit coupling. They hold for this slab and coverage, and the slab's size wasn't varied for this case.", "These are differences between minima. No barrier was calculated, nor any decomposition of the ligands, and each gas is the one written molecule, though some would condense or form larger ones."], "doubts": ["The slab is undoped, so the field of the crystal's spontaneous polarisation isn't screened by carriers."], "values": [{"quantity": "energy to take up the last ligand from its acid", "definition": "[the surface with 1 NMe₂ on its Ga atom and 1 Cl fewer] + HNMe₂ → [the surface with 2 NMe₂ on its Ga atom and 2 Cl fewer] + HCl", "eV": {"r²SCAN+rVV10": 2.16, "HSE06-D3(BJ)": 2.29, "rev-vdW-DF2": 2.15, "RPBE": 2.27, "ωB97M-V": 2.17}, "agreement": "The 4 methods with dispersion agree on the sign, and span 0.14 eV, or 6% of r²SCAN+rVV10's value. RPBE, without dispersion, has the same sign as r²SCAN+rVV10."}], "notes": ["With 1 NMe₂, 1 of the surface's own Cl has gone to a new site, and that state's energy includes this, on which the methods can differ much.", "In the search for the surface with 2 NMe₂ on its Ga atom and 2 Cl fewer, the learned potential met a form 2.27 eV below its own lowest, in which a ligand broke up or bonded to another atom than a metal's, and which DFT didn't calculate. That form was passed over, so the state may be metastable.", "With 2 NMe₂, the Ga atom has moved 4.2 Å from its site, and is already partly removed, with no bond left to the N of the crystal."], "states": {"about": "All of these are r²SCAN+rVV10's, unless a key names another method. An atom's number is its place in the cell, and a bonded neighbour is any atom within about 1.3 times the sum of the covalent radii. A slab's gap and edges are those of the whole thin slab at its k-points, surface states and underside included, so they aren't the material's own. Those points omit Γ, so they can overstate even the slab's gap, and serve only to compare states. The dipole is the whole cell's, and is positive where its positive end is on top. Numbers differ from state to state. Positions are those of the reacting atom, its ligands and their bonded neighbours, or of the atoms around a vacancy, with the vacuum along +z.", "each": [{"state": "the starting surface", "formula": "Ga₄₈N₄₈H₉Cl₉", "bonded_neighbours_Å": {"Ga90": "N74 1.95, N78 1.97, N81 1.98, Cl111 2.58, Cl107 2.64"}, "bonds_that_tie_it_to_the_surface_Å": {"Ga90": [1.95, 1.97, 1.98, 2.58, 2.64]}, "bader_charges_e": {"Ga90": 1.68}, "gap_eV": {"r²SCAN+rVV10": 3.03, "HSE06-D3(BJ)": 3.75}, "band_edges_from_the_vacuum_eV": {"r²SCAN+rVV10": {"highest_filled": -7.92, "lowest_empty": -4.89}, "HSE06-D3(BJ)": {"highest_filled": -8.5, "lowest_empty": -4.75}}, "dipole_e_Å": -2.03, "positions_Å": "N74 3.71 -0.10 14.73; N78 3.63 3.10 14.79; N81 6.39 1.68 14.70; Ga90 4.57 1.50 15.44; Cl107 2.76 0.96 17.29; Cl111 6.00 0.35 17.26"}, {"state": "the surface with 1 NMe₂ on its Ga atom and 1 Cl fewer", "formula": "Ga₄₈C₂H₁₅N₄₉Cl₈", "other_starts_relaxed_by_dft_lie_higher_by_eV": [0.0, 0.08, 0.29], "bonded_neighbours_Å": {"Ga90": "N74 1.97, N81 2.00, N78 2.02, N114 2.10"}, "bonds_that_tie_it_to_the_surface_Å": {"Ga90": [1.97, 2.0, 2.02]}, "ligands'_bonds_to_metal_atoms_Å": ["NMe₂: N114–Ga86 2.12, N114–Ga90 2.10"], "rise_from_its_starting_place_Å": 0.1, "bader_charges_e": {"Ga90": 1.66, "N114": -1.22, "sum over the ligands": -0.43}, "gap_eV": {"r²SCAN+rVV10": 2.88, "HSE06-D3(BJ)": 3.61}, "dipole_e_Å": -1.72}, {"state": "the surface with 2 NMe₂ on its Ga atom and 2 Cl fewer", "formula": "Ga₄₈C₄H₂₁N₅₀Cl₇", "other_starts_relaxed_by_dft_lie_higher_by_eV": [0.53, 0.53, 1.19, 1.31, 1.36, 1.73], "bonded_neighbours_Å": {"Ga90": "N113 1.93, N122 1.93, Cl106 2.14, Cl108 2.26"}, "bonds_that_tie_it_to_the_surface_Å": {"Ga90": [2.26]}, "ligands'_bonds_to_metal_atoms_Å": ["NMe₂: N113–Ga88 2.05, N113–Ga90 1.93", "NMe₂: N122–Ga90 1.93, N122–Ga91 2.05"], "rise_from_its_starting_place_Å": 2.76, "bader_charges_e": {"Ga90": 1.67, "N113": -1.25, "N122": -1.25, "sum over the ligands": -0.96}, "gap_eV": {"r²SCAN+rVV10": 2.09, "HSE06-D3(BJ)": 2.86}, "band_edges_from_the_vacuum_eV": {"r²SCAN+rVV10": {"highest_filled": -5.8, "lowest_empty": -3.72}, "HSE06-D3(BJ)": {"highest_filled": -6.39, "lowest_empty": -3.53}}, "dipole_e_Å": -1.33, "positions_Å": "Ga88 1.87 3.11 15.41; Ga90 3.04 4.27 18.20; Ga91 4.62 4.70 15.41; Cl106 3.13 4.10 20.34; Cl108 1.94 6.17 17.67; N113 2.03 2.81 17.43; C114 2.80 1.55 17.58; C115 0.81 2.64 18.25; H116 3.55 1.43 16.80; H117 2.09 0.72 17.54; H118 3.27 1.48 18.57; H119 1.08 2.38 19.27; H120 0.21 1.82 17.85; H121 0.21 3.55 18.25; N122 4.80 4.41 17.43; C123 5.52 3.12 17.59; C124 5.55 5.40 18.25; H125 5.35 2.68 18.57; H126 6.59 3.33 17.54; H127 5.25 2.41 16.81; H128 6.56 5.51 17.85; H129 5.64 5.03 19.28; H130 5.06 6.36 18.26"}, {"state": "HNMe₂", "formula": "C₂H₇N", "bonded_neighbours_Å": {"H1": "N2 1.01"}, "bader_charges_e": {"H1": 0.34, "N2": -1.03}}, {"state": "HCl", "formula": "HCl", "bonded_neighbours_Å": {"H1": "Cl2 1.28"}, "bader_charges_e": {"H1": 0.29, "Cl2": -0.29}}]}, "run_times": ["r²SCAN+rVV10 relaxation in our DFT code, with the learned potential PET-MAD choosing the steps, 12 runs (114 to 130 atoms): 92 to 376 s each on 16 vCPUs (AMD EPYC, Intel Xeon).", "r²SCAN+rVV10 single point in our DFT code, with a search for lower electronic states, 12 runs (114 to 130 atoms): 180 to 464 s each on 16 vCPUs (AMD EPYC, Intel Xeon, Intel Xeon 6975P-C).", "search for low forms with the learned potential PET-MAD and D3(BJ), 4 runs (114 to 130 atoms): 1,516 to 3,644 s each on 16 vCPUs (AMD EPYC, Intel Xeon).", "rev-vdW-DF2 single point in our DFT code, with a search for lower electronic states, 3 runs (114 to 130 atoms): 173 to 210 s each on 16 vCPUs (AMD EPYC 9755, Intel Xeon).", "RPBE single point in our DFT code, with a search for lower electronic states, 3 runs (114 to 130 atoms): 128 to 173 s each on 16 vCPUs (AMD EPYC, Intel Xeon, Intel Xeon 6975P-C).", "HSE06-D3(BJ) single point in our DFT code, with a search for lower electronic states, 3 runs (114 to 130 atoms): 27 to 32 s each on one H100.", "ωB97M-V single point in our DFT code, with a search for lower electronic states, 3 runs (114 to 130 atoms): 75 to 77 s each on one H100.", "search for a molecule's low forms with the learned potential OrbMol-v2, 2 runs (2 to 10 atoms): 9 to 17 s each on 8 vCPUs (AMD EPYC).", "r²SCAN+rVV10 relaxation of a molecule in our DFT code, with the learned potential OrbMol-v2 choosing the steps, 2 runs (2 to 10 atoms): 13 to 17 s each on 16 vCPUs (AMD EPYC).", "r²SCAN+rVV10 single point of a molecule in our DFT code, with a search for lower electronic states, 2 runs (2 to 10 atoms): 37 to 39 s each on 8 vCPUs (AMD EPYC).", "rev-vdW-DF2 single point of a molecule in our DFT code, with a search for lower electronic states, 2 runs (2 to 10 atoms): 21 to 26 s each on 8 vCPUs (AMD EPYC).", "RPBE single point of a molecule in our DFT code, with a search for lower electronic states, 2 runs (2 to 10 atoms): 9 to 13 s each on 8 vCPUs (AMD EPYC).", "HSE06-D3(BJ) single point of a molecule in our DFT code, with a search for lower electronic states, 2 runs (2 to 10 atoms): 17 to 29 s each on 8 vCPUs (AMD EPYC).", "ωB97M-V single point of a molecule in our DFT code, with a search for lower electronic states, 2 runs (2 to 10 atoms): 60 to 83 s each on 8 vCPUs (AMD EPYC)."]}